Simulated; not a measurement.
{"formula": "As2Te3O11", "space_group": "P-1", "property": "lattice thermal conductivity", "of": {"temperature_K": 300}, "method": {"name": "the phonons' Boltzmann equation with three-phonon, four-phonon and isotope scattering, and wave-like tunnelling between branches, on forces from r²SCAN+rVV10", "program": "The DFT code, phono3py 4.13 and FourPhonon 1.3, with our own scripts for the force constants", "known_error": "In our test of r²SCAN+rVV10 near 300 K on 14 crystals of layers or chains, and none of molecules, it was typically a factor of 1.4 from the measured value, and mostly too high."}, "notes": ["The crystal is taken as perfectly ordered, and any mixing of its elements on one kind of site, as in a solid solution, would usually lower the conductivity, and greatly if their masses differ widely.", "The conductivity is a mean over directions, for the perfect lattice as it is at 0 K, whether or not that survives to this temperature.", "The force constants were fitted to the forces in 142 randomly displaced supercells, with Born charges found by perturbation theory with r²SCAN.", "Across weak bonds the value is the least sure: in three layered crystals, other random supercells moved it by 11 to 24%, and the ratio of the best direction to the worst by up to 37%.", "The strongest bonds set the cubic forces' share, which says little of a loosely held atom.", "The carriers' medians are weighted by the heat that each mode carries, and that of the free path needn't be the product of the other two. These medians follow whichever modes still carry the heat, so more scattering can raise them.", "The carriers' speed along a direction is only its part that way, and the figures that name no direction are of the mean.", "Branches are counted from the lowest at each wavevector.", "The phonons' mesh has 175 wavevectors, and a listed mode's share of the heat is that of all its equivalent wavevectors together. The modes nearest Γ also stand for the longer waves that the mesh misses, so their shares, and those of the lowest frequencies, depend on the mesh.", "Tunnelling between branches is in the conductivity, and is left out of the shares of the heat and of the medians.", "An element's sites are numbered in the order in which the structure lists them.", "Wavevectors q are in the reciprocal axes of the conventional cell.", "The values leave out spin–orbit coupling.", "The remaining notes are on the crystal's structure and ground state.", "The gap in r²SCAN+rVV10 is typically 20 to 30% too narrow, by our tests."], "values": {"conductivity_W_per_m_K": 3.3, "conductivity_by_axis_W_per_m_K": {"a": 4.7, "b": 2.5, "c": 3.2}, "principal_conductivities_W_per_m_K": [1.1, 3.4, 5.3], "isotopically_pure_conductivity_W_per_m_K": 3.3, "conductivity_in_100_nm_grains_W_per_m_K": 2.5, "conductivity_by_axis_within_one_100_nm_grain_W_per_m_K": {"a": 3.7, "b": 1.9, "c": 2.4}, "frequency_below_which_heat_is_carried_in_100_nm_grains_cm-1": {"50%": 47, "90%": 200}, "percent_of_heat_by_the_lowest_three_branches_in_100_nm_grains": 58, "lattice_thermal_diffusivity_mm2_per_s": 1.5, "isochoric_heat_capacity_MJ_per_m3_K": 2.13, "heat_carriers": {"median_free_path_nm": 28, "median_speed_km_per_s": 2.2, "median_lifetime_ps": 13, "percent_of_heat_capacity_that_carries_half_the_heat": 1.1}, "heat_carriers_along_the_best_direction": {"median_speed_km_per_s": 2.0, "median_lifetime_ps": 12, "percent_of_heat_capacity_that_carries_half_the_heat": 0.78}, "heat_carriers_along_the_worst_direction": {"median_speed_km_per_s": 1.2, "median_lifetime_ps": 19, "percent_of_heat_capacity_that_carries_half_the_heat": 0.26}, "frequency_below_which_heat_is_carried_cm-1": {"50%": 41, "90%": 129}, "percent_of_heat_by_frequency_cm-1": {"0 to 50": 67, "50 to 100": 20, "100 to 150": 4, "150 to 200": 2, "200 to 250": 2, "250 to 300": 2, "over 300": 4}, "percent_of_heat_by_branch": {"1": 21, "2": 23, "3": 23, "4": 6, "5": 3, "6": 3, "7 to 96": 21}, "modes_that_carry_the_most_heat": [{"branch": 3, "at": "q = (0, 0, 1/5)", "equivalent_wavevectors": 2, "frequency_cm-1": 23, "speed_km_per_s": 4.2, "lifetime_ps": 36, "percent_of_heat": 3.6}, {"branch": 2, "at": "q = (1/7, 0, 0)", "equivalent_wavevectors": 2, "frequency_cm-1": 20, "speed_km_per_s": 3.0, "lifetime_ps": 57, "percent_of_heat": 3.1}, {"branch": 3, "at": "q = (1/7, 0, 0)", "equivalent_wavevectors": 2, "frequency_cm-1": 39, "speed_km_per_s": 4.8, "lifetime_ps": 18, "percent_of_heat": 2.5}, {"branch": 3, "at": "q = (1/7, 1/5, 0)", "equivalent_wavevectors": 2, "frequency_cm-1": 42, "speed_km_per_s": 4.3, "lifetime_ps": 19, "percent_of_heat": 2.2}, {"branch": 3, "at": "q = (0, 1/5, 0)", "equivalent_wavevectors": 2, "frequency_cm-1": 26, "speed_km_per_s": 3.3, "lifetime_ps": 24, "percent_of_heat": 1.8}, {"branch": 3, "at": "q = (1/7, 0, 1/5)", "equivalent_wavevectors": 2, "frequency_cm-1": 38, "speed_km_per_s": 4.2, "lifetime_ps": 19, "percent_of_heat": 1.8}, {"branch": 1, "at": "q = (0, 0, 1/5)", "equivalent_wavevectors": 2, "frequency_cm-1": 13, "speed_km_per_s": 2.3, "lifetime_ps": 58, "percent_of_heat": 1.7}, {"branch": 2, "at": "q = (0, 1/5, 1/5)", "equivalent_wavevectors": 2, "frequency_cm-1": 23, "speed_km_per_s": 2.5, "lifetime_ps": 34, "percent_of_heat": 1.5}], "heat_capacity_weighted_anharmonic_linewidth_percent_of_frequency": 2.4, "cubic_forces_at_classical_thermal_displacements_percent_of_harmonic": 14, "four_phonon_percent_of_heat_carrying_phonons_scattering": 9, "tunnelling_percent_of_conductivity": 12}, "structure": {"cell": {"a": 6.539, "b": 7.63, "c": 10.301, "alpha": 68.09, "beta": 82.15, "gamma": 77}, "sites": [["As", "2i", 0.1869, 0.096, 0.1122], ["As", "2i", 0.3082, 0.3871, 0.3912], ["Te", "2i", 0.1843, 0.7559, 0.5182], ["Te", "2i", 0.2721, 0.6022, 0.8474], ["Te", "2i", 0.2888, 0.0445, 0.7941], ["O", "2i", 0.0308, 0.9323, 0.1516], ["O", "2i", 0.0543, 0.3113, 0.1167], ["O", "2i", 0.153, 0.2222, 0.4419], ["O", "2i", 0.1684, 0.5978, 0.4031], ["O", "2i", 0.2059, 0.5322, 0.6834], ["O", "2i", 0.2416, 0.8473, 0.6893], ["O", "2i", 0.2996, 0.1491, 0.9454], ["O", "2i", 0.3298, 0.7923, 0.9303], ["O", "2i", 0.3756, 0.9963, 0.2284], ["O", "2i", 0.4086, 0.4332, 0.2249], ["O", "2i", 0.4952, 0.2972, 0.5115]], "relaxed_in": "r²SCAN+rVV10", "starting_structure": "a calculated one from the Materials Project"}, "ground_state": {"method": "r²SCAN+rVV10", "program": "dft", "energy_above_hull_meV_per_atom": 0, "magnetic_order": "none"}, "notes_on_the_results": {"notes": ["The direction of the lowest principal value lies 27° from the normal to a and c.", "The conductivity would be 10% higher without four-phonon scattering, and unchanged in the relaxation-time approximation.", "Our own correction for the longest sound waves, which phono3py's mesh samples poorly, gives 13% of the conductivity.", "The grains' walls are taken to scatter every phonon. The conductivity in grains includes 0.40 W/(m K) of tunnelling, which was calculated again with the walls' scattering added to the modes' widths. The values by axis within one grain include tunnelling.", "Tunnelling isn't calculated again for the mean values without four-phonon scattering and with one isotope of each element, but is held at 0.40 W/(m K).", "By the fitted force constants, the lowest optical mode at Γ is 54 cm⁻¹, with 39% of its kinetic energy on Te (19% on Te1 and 15% on Te3), 33% on O and 28% on As (15% on As2 and 13% on As1); and the lowest mode of the waves that double the cell, at q = (0, 1/2, 1/2), is 29 cm⁻¹, with 48% of its kinetic energy on Te (20% on Te1 and 16% on Te3), 27% on O and 25% on As (13% on As2 and 12% on As1). Under 40 cm⁻¹ the fit can be off by tens of cm⁻¹, and can hide a weak instability. A mode can be low because its atoms are heavy, so these shares needn't show which atom is held most loosely.", "A separate calculation of its harmonic spectrum, by frozen waves, found no imaginary mode at its own wavevectors."]}, "run_times": {"this_property": ["Drawing of randomly displaced supercells: 7 s on 4 vCPUs (AMD EPYC).", "r²SCAN+rVV10 single point, 146 runs: from 9 s (96 atoms, 4 k-points) to 46 s (160 atoms, 6 k-points) on 16 vCPUs (AMD EPYC), summing to 51 min.", "r²SCAN DFPT permittivity and Born charges with their ground state (32 atoms, 24 k-points, further k-points of its own for the field's response): 39 s on 16 vCPUs (AMD EPYC).", "phono3py and FourPhonon, phonon Boltzmann transport with three-phonon scattering and randomly sampled four-phonon processes, after a fit of force constants to given forces (32 atoms, 175 three-phonon q-points): 22 min on 32 vCPUs (AMD EPYC).", "Together these used 25 vCPU-hours."]}}